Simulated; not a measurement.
{"film": "amorphous In₂O₃", "defect": "one H in an oxygen vacancy", "method": "Plane-wave PAW DFT in VASP 6.6.1, with the potentials In_d, Ga_d_GW, Zn, O and H, at 450 eV, in a periodic amorphous cell of about 72 metal atoms, made self-consistent at the one k-point (¼, ¼, ¼). Each run begins with a rough one in PBEsol, which in a charged cell gives a BRMIX warning, as it starts from neutral atoms. Every run is a single point at a structure that r²SCAN relaxed in our DFT code, in a cell that a learned potential had quenched. A defect's structure is a minimum from a search about one site. It needn't be the lowest there, nor its charge the stable one. The cell has one defect for about 100 O, and a uniform background cancels any charge. Its O are matched to the perfect film's by the least movement, which also names any vacant site, and a distance from the defect is from the nearest of that site and its H. r²SCAN and LAK are meta-GGAs, and HSE06 is a screened hybrid. A hyperfine coupling, as ESR or ENDOR sees it, is between the cell's one unpaired electron and a nucleus, with the atoms at rest, scalar relativity and no spin–orbit coupling. It has an isotropic (Fermi contact) part and a dipolar one, and its principal values include both. The core's polarisation is included for O, and left out for the metals. The nuclear g-factors are 5.586 for ¹H, −0.758 for ¹⁷O, 1.231 for ¹¹⁵In, 1.344 for ⁶⁹Ga and 0.350 for ⁶⁷Zn, from PySCF's table. An atom's spin is that within its own sphere, so the atoms' spins add up to less than one, and H's small sphere holds only about 37% of a neutral H atom's. The spread is the share of the atoms over which the spin lies, by the participation ratio of their spins' sizes. The pattern's standard deviation is that in field of all the ESR lines together, resolved splittings included, from the couplings of all the cell's In, Ga and H, taken as those isotopes, over all directions, at a g of 2 and in a much greater field. It isn't one line's width, and where one nucleus gives most of it, ESR may see separate lines. In, Ga and Zn count as bonded to O within 2.65, 2.35 and 2.5 Å, and to H within 2.45, 2.2 and 2.25, and H to O within 1.3.", "film's_making": "The film is modelled by 7 cubic, periodic and stoichiometric cells of 180 atoms, with no surface and no hydrogen of their own. A learned potential cooled each from a melt, at 30 K/ps from 1,900 to 700 K, at no pressure. Most compositions were cooled more slowly, but those like this one then tend to crystallise. 5 more of this film's cells were dropped for beginning to crystallise. r²SCAN relaxed the cells to zero pressure, though a cube keeps a shear stress of about 1 GPa, and aged them: it put a vacancy (neutral, and +2) or a proton at each O, or a hydride beside each metal atom, relaxed, undid that and relaxed again, and kept any form that was over 0.04 eV lower with no O–O or metal–metal bond. A wider search can still find lower ones. A sputtered or ALD film isn't made so, and its structure may differ.", "known_errors": "Such a form is almost never the stable one, and many sites have none. Of about 2,100, 99% lay over the mean of the two neighbouring charges in HSE06, and a neutral H atom by 1.7 to 3.2 eV. In eight small radicals in r²SCAN, each element's largest principal values were on average within 3% of those of PySCF with all electrons. In another, whose spin lies in a p orbital of O, r²SCAN's isotropic part there was 50% too large, and HSE06's 4%. At a Zn with spin in its d shell, the core's term that is left out can exceed the isotropic coupling. In six defects' cells in r²SCAN, four k-points moved the largest isotropic coupling by at most 3%, though in three the gap closed, so a larger cell, which wasn't tried, might not hold the electron so. LAK's and HSE06's values are at r²SCAN's structure, and would differ at their own. No second code has repeated a film.", "lab_check": "Against the largest principal values at ten nuclei, of interstitial Zn in ZnSe, H in CaF₂, muonium in MgO and the radicals ZnH, GaO and InO, HSE06's median miss was 5%, with eight within 30%, which passes our bars of 15% and three quarters. r²SCAN's was 5%, and LAK's 6%. But the only Ga and In among them, in GaO and InO, were 46 and 68% too small in HSE06, 30 and 44% in r²SCAN, and 10 and 12% in LAK. We found no measured coupling of a vacancy, or in a film.", "series": "Hyperfine couplings: single H atoms in oxygen vacancies in amorphous In₂O₃", "cell": {"name": "cell 1, site 159", "atoms_with_no_defect": "In72 O108", "side_Å": 13.46, "film's_density_g/cm³": 6.77}, "charge": "0", "hydrogen_is": "H on metal", "metals_about_the_vacant_site_in_the_perfect_film": "In3", "atoms_within_4_Å_of_the_defect_or_described_below,_by_their_numbers_in_this_cell,_xyz_in_Å": "the vacant site: 1.03 1.57 2.73; H 179: 0.00 0.00 0.00; In 2: 2.46 1.23 3.40; In 59: -1.69 0.52 -0.57; In 56: 1.82 0.62 -0.09; In 16: 0.54 3.50 2.06; In 47: -0.94 0.51 3.48; O 98: 0.88 0.41 4.89; O 76: -1.87 0.14 1.60; O 161: 3.17 1.39 1.43; O 109: 1.03 0.93 -2.10; O 92: 2.32 -1.45 0.25; In 52: -1.38 -1.99 1.41; O 170: 1.30 2.74 -0.01; O 149: -0.06 -1.31 2.93; O 72: -1.70 2.40 3.91; O 83: -1.54 -0.08 -2.70; O 145: 2.92 -0.80 3.66; O 118: 0.33 4.41 3.96; O 85: -2.67 -1.86 -0.27; O 91: 3.30 2.14 5.03; O 116: -0.09 -2.54 -2.08; In 14: 0.30 -0.87 -3.24; O 154: -1.34 3.63 1.27; O 128: -1.71 2.70 -1.35; In 10: 0.31 3.03 -2.09; O 106: 1.95 4.96 1.57; O 136: -0.29 -3.71 0.91; In 12: 1.09 -1.83 4.52; In 39: 3.35 3.67 0.38; O 88: -3.74 0.94 -0.68; In 29: -0.94 3.60 5.45; In 20: 2.13 1.18 6.54; In 4: 0.81 6.16 4.97; In 13: 5.07 0.93 0.56", "about_this_form": ["This form is a separate and much higher structure, and not the next lower charge's form with one electron fewer."], "electrons": "one more than O²⁻, OH⁻, H⁻ and H₂ need", "spin's_spread": {"r²SCAN": 0.063, "LAK": 0.059, "HSE06": 0.054}, "atom_with_the_most_spin_in_its_sphere": {"r²SCAN": "In 16", "LAK": "In 16", "HSE06": "In 16"}, "nuclei,_which_are_any_H_and_the_atoms_with_the_most_spin_or_contact_density": [{"nucleus": "¹H of atom 179", "neighbours_(and_how_many_O_each_metal_has)": "In at 1.86 Å (5 O), In at 1.93 Å (5 O); nearest O at 2.47 and 2.51 Å", "spin_in_s,_p_and_d": {"r²SCAN": "0.003 0.000 0.000", "LAK": "0.003 0.000 0.000", "HSE06": "0.003 0.000 0.000"}, "isotropic_coupling_MHz": {"r²SCAN": 12.6, "LAK": 9.7, "HSE06": 10.1}, "principal_values_MHz": {"r²SCAN": [11.6, 11.9, 14.2], "LAK": [8.7, 9.0, 11.4], "HSE06": [9.1, 9.4, 12.0]}}, {"nucleus": "¹¹⁵In of atom 16", "neighbours": "O at 2.05, 2.08, 2.12 and 2.33 Å; nearest metal In at 3.26 Å", "from_the_defect_Å": 2.1, "in_the_perfect_film": "O at 2.06, 2.09, 2.09, 2.13 and 2.33 Å; nearest metal In at 3.33 Å", "moved_from_there_Å": 0.12, "spin_in_s,_p_and_d": {"r²SCAN": "0.054 0.057 0.008", "LAK": "0.056 0.064 0.007", "HSE06": "0.062 0.058 0.009"}, "isotropic_coupling_MHz": {"r²SCAN": 1600, "LAK": 1568, "HSE06": 1706}, "principal_values_MHz": {"r²SCAN": [1539, 1540, 1723], "LAK": [1500, 1502, 1703], "HSE06": [1639, 1641, 1837]}}, {"nucleus": "¹¹⁵In of atom 2", "neighbours": "O at 2.04, 2.10, 2.10 and 2.32 Å; nearest metal In at 3.16 Å", "from_the_defect_Å": 1.62, "in_the_perfect_film": "O at 2.00, 2.05, 2.18, 2.23 and 2.50 Å; nearest metal In at 3.34 Å", "moved_from_there_Å": 0.75, "spin_in_s,_p_and_d": {"r²SCAN": "0.042 0.040 0.011", "LAK": "0.044 0.045 0.010", "HSE06": "0.049 0.041 0.011"}, "isotropic_coupling_MHz": {"r²SCAN": 1273, "LAK": 1239, "HSE06": 1355}, "principal_values_MHz": {"r²SCAN": [1222, 1228, 1368], "LAK": [1183, 1187, 1345], "HSE06": [1301, 1306, 1458]}}, {"nucleus": "¹⁷O of atom 161", "neighbours_(and_how_many_O_each_metal_has)": "In at 2.10 Å (4 O), In at 2.14 Å (6 O), In at 2.17 Å (5 O), In at 2.52 Å (6 O)", "from_the_defect_Å": 2.51, "in_the_perfect_film": "In at 2.05 Å (5 O), In at 2.09 Å (6 O), In at 2.20 Å (6 O), In at 2.30 Å (6 O)", "moved_from_there_Å": 0.26, "spin_in_s,_p_and_d": {"r²SCAN": "0.007 0.056 0.000", "LAK": "0.007 0.060 0.000", "HSE06": "0.008 0.055 0.000"}, "isotropic_coupling_MHz": {"r²SCAN": -63.4, "LAK": -64.9, "HSE06": -67.1}, "principal_values_MHz": {"r²SCAN": [-52.6, -52.8, -84.8], "LAK": [-54.1, -54.6, -86.0], "HSE06": [-56.1, -56.1, -89.0]}}, {"nucleus": "¹⁷O of atom 98", "neighbours_(and_how_many_O_each_metal_has)": "In at 2.21 Å (6 O), In at 2.28 Å (6 O), In at 2.30 Å (5 O), In at 2.32 Å (4 O)", "from_the_defect_Å": 2.46, "in_the_perfect_film": "In at 2.14 Å (5 O), In at 2.14 Å (6 O), In at 2.15 Å (6 O)", "moved_from_there_Å": 0.83, "spin_in_s,_p_and_d": {"r²SCAN": "0.005 0.055 0.000", "LAK": "0.005 0.057 0.000", "HSE06": "0.005 0.056 0.000"}, "isotropic_coupling_MHz": {"r²SCAN": -41.6, "LAK": -43.5, "HSE06": -42.3}, "principal_values_MHz": {"r²SCAN": [-31.1, -31.2, -62.6], "LAK": [-33.4, -33.6, -63.5], "HSE06": [-31.0, -31.5, -64.5]}}, {"nucleus": "¹¹⁵In of atom 13", "neighbours": "O at 2.12, 2.14, 2.18, 2.21, 2.22 and 2.29 Å; nearest metal In at 3.00 Å", "from_the_defect_Å": 4.63, "in_the_perfect_film": "O at 2.09, 2.15, 2.18, 2.21, 2.22 and 2.24 Å; nearest metal In at 2.96 Å", "moved_from_there_Å": 0.2, "spin_in_s,_p_and_d": {"r²SCAN": "0.003 0.003 0.002", "LAK": "0.003 0.003 0.002", "HSE06": "0.003 0.003 0.002"}, "isotropic_coupling_MHz": {"r²SCAN": 93, "LAK": 83, "HSE06": 85}, "principal_values_MHz": {"r²SCAN": [89, 89, 102], "LAK": [78, 78, 93], "HSE06": [80, 81, 95]}}, {"nucleus": "¹¹⁵In of atom 4", "neighbours": "O at 2.07, 2.09, 2.17, 2.18 and 2.30 Å; nearest metal In at 3.14 Å", "from_the_defect_Å": 5.12, "in_the_perfect_film": "O at 2.06, 2.07, 2.19, 2.20 and 2.29 Å; nearest metal In at 3.11 Å", "moved_from_there_Å": 0.06, "spin_in_s,_p_and_d": {"r²SCAN": "0.004 0.002 0.001", "LAK": "0.004 0.002 0.001", "HSE06": "0.004 0.002 0.001"}, "isotropic_coupling_MHz": {"r²SCAN": 117, "LAK": 100, "HSE06": 110}, "principal_values_MHz": {"r²SCAN": [114, 115, 123], "LAK": [96, 97, 106], "HSE06": [107, 107, 116]}}], "ESR_pattern's_standard_deviation_mT": {"whole": {"r²SCAN": 210.9, "LAK": 206.0, "HSE06": 224.5}, "without_the_nucleus_that_adds_most": {"r²SCAN": 132.0, "LAK": 128.3, "HSE06": 140.2}}, "run_times": ["r²SCAN single point with spin, and hyperfine couplings, in VASP (180 atoms): 2,059 s on 16 vCPUs (Intel Xeon).", "LAK single point with spin, and hyperfine couplings, in VASP (180 atoms): 3,276 s on 16 vCPUs (AMD EPYC).", "HSE06 single point with spin, and hyperfine couplings, in VASP (180 atoms): 3,268 s on 32 vCPUs (Intel Xeon)."]}